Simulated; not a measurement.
{"material": "amorphous Sn₅₆Mg₂₃Zn₁₆W₅ oxide", "family": "amorphous oxide semiconductors", "design": {"base": "Sn", "second": "Mg", "second_percent": 23, "third": "Zn", "third_percent": 16, "fourth": "W", "fourth_percent": 5}, "nominal_atomic_percent": {"Mg": 8.65, "O": 62.41, "Sn": 21.05, "W": 1.88, "Zn": 6.02}, "method": "One cell of this glass, which learned potentials quenched from the melt and DFT then relaxed. One cell's values scatter about the glass's. Springs kept the hot anions from pairing. So fast a quench leaves more disorder than a real glass has, and the composition may really crystallise or unmix. VASP then calculated the cells in r²SCAN+rVV10 at one k-point, without spin. A cell counts as relaxed if no force is over 0.15 eV/Å. A learned potential proposes how the ions follow a strain or a field, and directions in which it slides are pinned. That can leave one cell's modulus a fifth too high. The moduli are Voigt's averages, an upper bound. Neighbours are counted within 1.32 times the cation's usual distance to its three nearest anions, and their means are over the cations. The mean bond length averages each kind of bond's median. The formation energy is from the elements' crystals and molecules, whose runs had their own cutoff and k-meshes, with no correction. The electrons' responses are plain r²SCAN's. ε∞ is from our DFT code, by perturbation theory on a 3×3×3 mesh, with the cells as VASP had relaxed them. The ions' part of κ is VASP's, with Born charges from a finite field at one k-point. The spectrum is VASP's, of independent electrons on a 3×3×3 mesh, with the empty bands raised by HSE06's shift. Tauc's line is fitted where α is 30,000 to 200,000 per cm, and no gap is given where it ends well below the cells' lowest transitions. The index is at 633 nm, from our DFT code's ε∞, with that spectrum's dispersion.", "check_against_measurements": {"summary": "Against measurements on dense films and bulk glasses of oxides and oxynitrides, this method's mean error, and its root-mean-square error in a change, were: density 1% low and 5% (45 cases); Young's modulus 18% low and 21% (29 cases); index 1% high and 3% (34 cases); dielectric constant κ 3% low and 37% (76 cases); Tauc gap 13% low and 23% (31 cases, and 1 with no value). Over amorphous materials of all sorts, they were 1% high and 2% for 50 bond lengths, and 1% high and 13% for 53 coordination numbers. No formation energy or thermal conductivity was compared. Those cases had ε∞ from VASP's finite field at one k-point, so the index and κ with our DFT code's ε∞ haven't been compared with measurements.", "properties": {"density": {"bar": "met", "least_change_taken_as_resolved": "12%"}, "Young's modulus": {"bar": "missed, with an error in a change of 21% (23% among films), against a bar of 11% and 64% for predicting no change", "least_change_taken_as_resolved": "26%"}, "refractive index": {"bar": "missed, with an error in a change of 4.1% among films, against a bar of 3.5% and 19% for predicting no change", "least_change_taken_as_resolved": "7%"}, "dielectric constant κ": {"bar": "missed, with an error in a change of 37% (45% among films), against a bar of 15% and 90% for predicting no change", "least_change_taken_as_resolved": "57%"}, "mean bond length": {"bar": "missed, with an error in a change of 2.7% among films, against a bar of 2% and 22% for predicting no change", "least_change_taken_as_resolved": "4%"}, "mean coordination number": {"bar": "missed, with an error in a change of 13% (15% among films), against a bar of 10% and 69% for predicting no change", "least_change_taken_as_resolved": "17%"}}}, "atoms_in_the_cell": {"Mg": 8, "O": 62, "Sn": 21, "W": 2, "Zn": 6}, "density_g_per_cm3": 5.932, "youngs_modulus_gpa": 102.899, "mean_coordination": 5.378, "mean_bond_length_angstrom": 2.038, "formation_energy_ev_per_atom": -1.966, "static_dielectric_constant": 13.342, "refractive_index": 2.028, "tauc_gap_ev": 2.974, "bulk_modulus_gpa": 94.221, "shear_modulus_gpa": 39.036, "electronic_dielectric_constant": 3.942, "hse06_gap_between_levels_at_gamma_ev": 2.886, "failures": [], "structure_from_the_learned_potential": {"cubic_cell_side_angstrom": 10.779, "positions_angstrom": {"Mg": [[1.988, 5.1, 3.68], [2.28, 2.829, 6.153], [1.745, 0.311, 8.649], [5.798, 8.147, 5.266], [0.802, 5.958, 0.936], [3.734, 9.276, 10.274], [6.688, 2.732, 1.888], [10.499, 0.923, 4.237]], "O": [[10.148, 3.806, 10.555], [4.008, 0.194, 9.247], [5.562, 3.795, 5.792], [1.945, 2.196, 8.121], [0.378, 2.367, 5.62], [9.067, 0.463, 5.876], [6.334, 9.412, 10.059], [9.491, 3.09, 3.779], [2.976, 2.216, 0.273], [2.758, 7.35, 0.367], [3.596, 0.877, 3.051], [0.029, 10.217, 8.138], [6.858, 7.049, 6.92], [9.513, 10.209, 0.019], [7.382, 7.485, 4.298], [2.675, 10.012, 7.18], [5.527, 7.212, 1.941], [3.74, 5.965, 3.248], [2.757, 3.287, 4.152], [7.523, 1.407, 8.694], [2.521, 4.746, 6.596], [9.894, 5.237, 2.049], [1.473, 4.205, 1.895], [10.605, 4.417, 7.398], [7.618, 4.181, 8.499], [4.38, 7.883, 8.93], [10.192, 7.285, 7.126], [4.331, 7.032, 5.812], [1.726, 9.91, 10.282], [6.499, 3.347, 10.649], [9.826, 7.898, 4.307], [6.375, 1.612, 3.527], [6.314, 1.066, 6.377], [8.603, 2.223, 1.158], [4.664, 5.231, 8.388], [2.977, 8.934, 3.777], [0.411, 5.084, 4.958], [10.006, 1.914, 8.883], [7.044, 4.712, 2.454], [4.262, 9.413, 1.361], [1.463, 6.911, 2.702], [8.096, 9.307, 7.566], [5.919, 9.896, 4.292], [2.07, 7.062, 8.201], [5.253, 9.352, 6.954], [0.68, 1.703, 2.45], [4.701, 3.294, 2.317], [1.65, 4.966, 9.903], [1.611, 7.738, 5.79], [10.767, 7.562, 10.7], [4.999, 2.354, 8.288], [0.489, 9.372, 2.046], [4.659, 5.3, 0.17], [8.891, 0.056, 3.377], [8.674, 5.348, 5.049], [7.071, 9.791, 1.892], [8.502, 3.016, 6.299], [0.846, 10.212, 4.856], [7.033, 6.872, 9.882], [5.832, 1.126, 0.908], [3.599, 1.329, 5.768], [8.431, 7.528, 1.745]], "Sn": [[7.397, 0.446, 4.789], [3.252, 6.127, 9.598], [6.487, 8.387, 8.373], [8.426, 6.017, 3.112], [9.042, 0.28, 7.885], [3.383, 8.164, 7.077], [10.359, 3.293, 1.842], [4.722, 1.847, 10.232], [4.524, 0.461, 7.285], [6.814, 8.157, 0.734], [5.297, 10.735, 2.477], [5.144, 5.204, 2.137], [6.675, 2.891, 7.183], [2.653, 2.52, 2.246], [3.444, 7.737, 2.242], [0.989, 6.009, 6.789], [0.697, 3.436, 8.984], [8.452, 2.769, 9.912], [8.613, 7.185, 5.977], [6.2, 5.088, 9.619], [0.965, 8.409, 3.916]], "W": [[9.943, 3.708, 5.447], [0.236, 9.251, 0.292]], "Zn": [[4.404, 5.203, 6.393], [8.444, 8.907, 3.232], [2.732, 10.771, 4.595], [4.687, 2.614, 4.434], [8.479, 0.309, 1.447], [0.479, 9.165, 6.677]]}}, "structure_relaxed_by_dft": {"cubic_cell_side_angstrom": 10.751, "positions_angstrom": {"Mg": [[1.994, 5.099, 3.655], [2.273, 2.805, 6.1], [1.688, 0.298, 8.597], [5.605, 8.234, 5.032], [0.763, 5.934, 0.898], [3.627, 9.227, 10.234], [6.704, 2.795, 1.883], [10.492, 0.91, 4.22]], "O": [[10.125, 3.796, 10.517], [4.003, 0.168, 9.218], [5.563, 3.775, 5.761], [1.937, 2.169, 8.063], [0.361, 2.351, 5.573], [9.028, 0.373, 5.865], [6.438, 9.406, 10.014], [9.435, 3.138, 3.751], [2.942, 2.256, 0.232], [2.75, 7.376, 0.317], [3.548, 0.887, 2.984], [10.74, 10.117, 8.139], [6.87, 6.713, 7.257], [9.428, 10.176, 10.734], [7.373, 7.621, 4.499], [2.647, 9.952, 7.166], [5.538, 7.27, 2.02], [3.741, 5.961, 3.23], [2.758, 3.291, 4.13], [7.497, 1.326, 8.713], [2.51, 4.715, 6.576], [9.867, 5.251, 2.031], [1.467, 4.213, 1.877], [10.556, 4.394, 7.369], [7.636, 4.129, 8.456], [4.382, 7.856, 8.911], [10.197, 7.29, 7.089], [4.384, 6.987, 5.81], [1.68, 9.918, 10.256], [6.538, 3.404, 10.634], [9.828, 7.736, 4.222], [6.371, 1.679, 3.506], [6.309, 1.033, 6.387], [8.591, 2.228, 1.159], [4.645, 5.153, 8.389], [3.012, 8.887, 3.775], [0.409, 5.058, 4.917], [9.987, 1.877, 8.842], [7.08, 4.784, 2.543], [4.236, 9.412, 1.312], [1.484, 6.892, 2.635], [8.052, 9.129, 7.452], [5.806, 9.989, 4.25], [2.083, 7.011, 8.17], [5.244, 9.289, 6.897], [0.671, 1.718, 2.441], [4.709, 3.326, 2.281], [1.641, 4.943, 9.875], [1.645, 7.671, 5.734], [10.705, 7.535, 10.651], [4.988, 2.337, 8.254], [0.449, 9.354, 2.037], [4.707, 5.368, 0.182], [8.876, 0.096, 3.369], [8.636, 5.366, 5.156], [7.039, 9.812, 1.916], [8.461, 2.928, 6.251], [0.84, 10.146, 4.827], [7.071, 6.845, 9.982], [5.828, 1.176, 0.875], [3.592, 1.306, 5.73], [8.416, 7.569, 1.843]], "Sn": [[7.36, 0.487, 4.759], [3.258, 6.082, 9.585], [6.425, 8.305, 8.38], [8.521, 6.079, 3.222], [8.98, 0.198, 7.869], [3.378, 8.11, 7.04], [10.321, 3.307, 1.836], [4.686, 1.848, 10.18], [4.503, 0.431, 7.253], [6.834, 8.173, 0.772], [5.261, 0.005, 2.415], [5.19, 5.237, 2.146], [6.655, 2.874, 7.157], [2.641, 2.545, 2.215], [3.442, 7.722, 2.195], [0.979, 5.982, 6.753], [0.697, 3.406, 8.949], [8.435, 2.737, 9.881], [8.473, 7.192, 6.172], [6.242, 5.114, 9.557], [0.965, 8.35, 3.878]], "W": [[9.894, 3.705, 5.432], [0.189, 9.23, 0.278]], "Zn": [[4.404, 5.164, 6.39], [8.484, 8.934, 3.305], [2.746, 10.724, 4.545], [4.686, 2.641, 4.381], [8.439, 0.324, 1.435], [0.488, 9.124, 6.63]]}}, "run_times": ["melt and quench on the learned potential PET-MAD-S 1.6, 6 runs (99 to 101 atoms): 2,623 to 4,063 s each on 16 vCPUs (AMD EPYC, Intel Xeon).", "r²SCAN response to a field in our DFT code, 4 runs (99 to 101 atoms): 29 to 33 s each on one H100."]}